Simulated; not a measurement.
{"formula": "Ir3Te2Se4", "space_group": "C2/m", "property": "relaxed structure and formation energy", "method": {"name": "r²SCAN", "program": "our DFT code", "known_error": "On compounds other than oxides and halides in our tests, it missed measured formation enthalpies by 0.06 eV per atom and volumes by 1.6% on average. Its competing phases and elements may have used any of our builds. Put on one zero, their energies agreed within 0.13 meV per atom in nine of ten, but about one magnetic run in fifty ended in another state."}, "notes": ["A learned potential took the relaxation's first steps, and DFT finished it. No distortion of lower symmetry was looked for, except any that an order of spins or orbitals brings, so the crystal may be unstable against one.", "The values with spin–orbit coupling rest on a further run, with no atom moved. All the others leave it out. In our tests on six compounds, our DFT code and VASP differed by 0.01 eV per atom on average in the coupling's effect on the formation energy.", "The hull is built from a list of measured and predicted phases of these elements, in the same method. Most of those were relaxed by a learned potential and then loosely by DFT, which in a few left the potential's cell as it was.", "In our tests the cohesive energies of 22 transition metals missed by 0.4 eV per atom on average, and a compound carries its elements' errors in proportion.", "The states at the Fermi level are averaged over about 0.1 eV.", "A label such as Ir1 counts that element's sites, in the structure's order.", "The formation energy is relative to fcc Ir, trigonal Te and trigonal Se.", "Our list of phases has no other structure of this formula, so none was compared."], "values": {"formation_energy_eV_per_atom": -0.366, "energy_above_hull_meV_per_atom": 28, "cohesive_energy_eV_per_atom": 4.37, "band_gap_eV": 0.0, "states_at_fermi_level_per_eV_per_atom": 0.3, "unenhanced_sommerfeld_coefficient_mJ_per_K2_per_mol_of_atoms": 0.7, "density_g_per_cm3": 10.17, "volume_Å3_per_atom": 20.82, "magnetic_order": "none", "formation_energy_with_spin_orbit_eV_per_atom": -0.355, "band_gap_with_spin_orbit_eV": 0.0, "states_at_fermi_level_with_spin_orbit_per_eV_per_atom": 0.31, "dimensions_of_bonding": 3, "is_polar": false, "nearest_neighbours_Å": {"Ir–Se": 2.45, "Ir–Te": 2.62}, "neighbours": {"Ir1": "6 Se (2 at 2.49 and 4 at 2.52 Å) [IrSe₆ octahedron, angles 80 to 100°]", "Ir2": "3 Se (1 at 2.45 and 2 at 2.50 Å) and 3 Te (2 at 2.62 and 1 at 2.73 Å) [IrSe₃Te₃ octahedron, angles 79 to 100°]", "Te": "3 Ir (2 at 2.62 and 1 at 2.73 Å) and 1 Se at 3.04 Å", "Se1": "3 Ir (1 at 2.49 and 2 at 2.50 Å) and 1 Te at 3.04 Å", "Se2": "3 Ir (1 at 2.45 and 2 at 2.52 Å) and 1 Se at 2.76 Å"}, "shortest_distances_of_other_pairs_Å": {"Ir–Ir": 3.84}, "lowest_mixture_of_other_formulas": [{"formula": "IrSe2", "space_group": "Pnma", "share_of_atoms": 0.5, "formation_energy_eV_per_atom": -0.416, "structure_is_from": "the Materials Project"}, {"formula": "Ir3Te4Se2", "space_group": "C2/m", "share_of_atoms": 0.5, "formation_energy_eV_per_atom": -0.372, "structure_is_from": "OQMD"}], "energy_above_that_mixture_meV_per_atom": 28}, "structure": {"cell": {"a": 19.121, "b": 3.845, "c": 5.097, "beta": 90.25}, "sites": [["Ir", "2a", 0, 0, 0], ["Ir", "4i", 0.3451, 0, 0.4942], ["Te", "4i", 0.218, 0, 0.2491], ["Se", "4i", 0.1172, 0, 0.7866], ["Se", "4i", 0.4586, 0, 0.7209]], "relaxed_in": "r²SCAN", "before_relaxation": {"source": "a calculated one from the Open Quantum Materials Database", "space_group": "C2/m", "cell": {"a": 19.195, "b": 3.874, "c": 5.099, "beta": 90.18}, "sites": [["Ir", "2a", 0, 0, 0], ["Ir", "4i", 0.3452, 0, 0.4946], ["Te", "4i", 0.2181, 0, 0.2482], ["Se", "4i", 0.1176, 0, 0.7858], ["Se", "4i", 0.4588, 0, 0.7211]]}}, "notes_on_the_results": {"notes": ["Through its 6 Se, Ir1 shares edges with 2 Ir, and corners with 8 Ir (Ir–Se–Ir 121 to 123°). Through its 3 Te and 3 Se, Ir2 shares edges with 4 Ir, and corners with 4 Ir (Ir–Se–Ir 121 to 123°).", "No lower state came from starting with parallel or opposed spins."]}, "run_times": {"relaxation_and_ground_state": ["The learned potential PET-MAD, first guess at the structure, which DFT may not use (9 atoms): 10 s on 4 vCPUs (AMD EPYC).", "Our DFT code, r²SCAN single point, 4 runs (9 atoms): from 14 s (200 k-points, light settings) to 16 s (216 k-points, light settings) on 4 vCPUs (AMD EPYC), summing to 62 s.", "Our DFT code, r²SCAN single point, 8 runs: from 10 s (9 atoms, 200 k-points, spin-polarised, light settings) to 25 s (18 atoms, 120 k-points, spin-polarised, light settings) on 16 vCPUs (AMD EPYC), summing to 2.1 min.", "Our DFT code, r²SCAN relaxation (9 atoms, 200 k-points, 6 steps): 13 s on 16 vCPUs (AMD EPYC).", "Our DFT code, r²SCAN single point with band energies (9 atoms, 240 k-points, bands at 325 k-points): 19 s on 16 vCPUs (AMD EPYC).", "Our DFT code, r²SCAN single point with density of states (9 atoms, 120 k-points, 960-point k-mesh for the density of states): 14 s on 16 vCPUs (AMD EPYC).", "Our DFT code, r²SCAN+SOC single point with density of states (9 atoms, 120 k-points, 960-point k-mesh for the density of states): 42 s on 16 vCPUs (AMD EPYC).", "Together these used 63 vCPU-minutes."]}}